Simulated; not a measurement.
{"series": "Permittivity and gap: perovskite SrTiO₃ with 1 Ba for Sr in 4 formula units, as a (110) film under biaxial strain", "what_changes": "the strain", "about": "These values are gathered from the members' own records, and the series may have further members that aren't given here. A pair of members is compared in the methods that have both. The methods disagree on it if two put it in opposite orders, each by more than any stated margin, and it's otherwise too close to tell if one is within that margin. Signs are counted likewise. A percentage is null where the mean size is within the margin. Agreement between methods doesn't show that they're right.", "quantities": [{"quantity": "1000 over the static permittivity normal to the film", "methods_and_checks": ["DFT in VASP at 0 K, in small ordered cells, from structures that the learned potential PET-MAD proposed. Each functional has its own relaxations. A ferroelectric cell's permittivity is that of one frozen domain. So a dopant or strain that makes it more polar can lower it here, and yet raise it at room temperature, by bringing the Curie point nearer. No such permittivity has a check against measurements. Of the checks against measurements that bear on such cells, r²SCAN+rVV10 passed 2 and missed 4, as the members' records say. It missed the check of changes with doping and alloying. A doped cell is one arrangement in one shape of cell, either of which can decide the sign of a change. Undoped SrTiO₃ is slightly ferroelectric here in r²SCAN+rVV10 and PBEsol, but not in the LDA, so a change that undoes this can raise its permittivity. The real crystal isn't polar even when cold, because of its ions' quantum motion, which is left out here."], "members": [{"member": "−2%", "note": "By formal charges, its ions' shifts give a polarisation in µC/cm² of 14.1 in r²SCAN+rVV10, 14.7 in PBEsol and 6.2 in the LDA. Its own record lists a doubt.", "r²SCAN+rVV10": 8.9, "PBEsol": 8.7, "LDA": 2.4}, {"member": "0%", "note": "By formal charges, its ions' shifts give a polarisation in µC/cm² of 14.4 in r²SCAN+rVV10, 16.5 in PBEsol and 9.6 in the LDA. Its own record lists a doubt.", "r²SCAN+rVV10": 6.9, "PBEsol": 7.9, "LDA": 3.4}, {"member": "+2%", "note": "By formal charges, its ions' shifts give a polarisation in µC/cm² of 24.1 in r²SCAN+rVV10, 25.7 in PBEsol and 20.9 in the LDA. Its own record lists a doubt.", "r²SCAN+rVV10": 10.4, "PBEsol": 10.1, "LDA": 5.6}], "agreement": {"margin": 0.3, "all methods": {"on_each_member's_sign": {"agree": 3, "disagree": 0}, "on_each_pair's_order": {"agree": 2, "disagree": 1}}, "PBEsol against r²SCAN+rVV10": {"on_each_member's_sign": {"agree": 3, "disagree": 0}, "on_each_pair's_order": {"agree": 3, "disagree": 0}, "mean_difference": 0.167, "mean_absolute_difference_as_percent_of_the_mean_size": 5.7, "mean_absolute_difference_in_changes_between_members_as_percent_of_their_mean_size": 37.1}, "LDA against r²SCAN+rVV10": {"on_each_member's_sign": {"agree": 3, "disagree": 0}, "on_each_pair's_order": {"agree": 2, "disagree": 1}, "mean_difference": -4.93, "mean_absolute_difference_as_percent_of_the_mean_size": 56.5, "mean_absolute_difference_in_changes_between_members_as_percent_of_their_mean_size": 85.7}}}, {"quantity": "1000 over the mean static permittivity", "methods_and_checks": ["DFT in VASP at 0 K, in small ordered cells, from structures that the learned potential PET-MAD proposed. Each functional has its own relaxations. A ferroelectric cell's permittivity is that of one frozen domain. So a dopant or strain that makes it more polar can lower it here, and yet raise it at room temperature, by bringing the Curie point nearer. No such permittivity has a check against measurements. Of the checks against measurements that bear on such cells, r²SCAN+rVV10 passed 2 and missed 4, as the members' records say. It missed the check of changes with doping and alloying. A doped cell is one arrangement in one shape of cell, either of which can decide the sign of a change. Undoped SrTiO₃ is slightly ferroelectric here in r²SCAN+rVV10 and PBEsol, but not in the LDA, so a change that undoes this can raise its permittivity. The real crystal isn't polar even when cold, because of its ions' quantum motion, which is left out here."], "members": [{"member": "−2%", "note": "By formal charges, its ions' shifts give a polarisation in µC/cm² of 14.1 in r²SCAN+rVV10, 14.7 in PBEsol and 6.2 in the LDA. Its own record lists a doubt.", "r²SCAN+rVV10": 9.0, "PBEsol": 7.9, "LDA": 3.0}, {"member": "0%", "note": "By formal charges, its ions' shifts give a polarisation in µC/cm² of 14.4 in r²SCAN+rVV10, 16.5 in PBEsol and 9.6 in the LDA. Its own record lists a doubt.", "r²SCAN+rVV10": 5.0, "PBEsol": 5.7, "LDA": 2.4}, {"member": "+2%", "note": "By formal charges, its ions' shifts give a polarisation in µC/cm² of 24.1 in r²SCAN+rVV10, 25.7 in PBEsol and 20.9 in the LDA. Its own record lists a doubt.", "r²SCAN+rVV10": 12.0, "PBEsol": 11.4, "LDA": 6.1}], "agreement": {"margin": 0.3, "all methods": {"on_each_member's_sign": {"agree": 3, "disagree": 0}, "on_each_pair's_order": {"agree": 3, "disagree": 0}}, "PBEsol against r²SCAN+rVV10": {"on_each_member's_sign": {"agree": 3, "disagree": 0}, "on_each_pair's_order": {"agree": 3, "disagree": 0}, "mean_difference": -0.333, "mean_absolute_difference_as_percent_of_the_mean_size": 9.2, "mean_absolute_difference_in_changes_between_members_as_percent_of_their_mean_size": 25.7}, "LDA against r²SCAN+rVV10": {"on_each_member's_sign": {"agree": 3, "disagree": 0}, "on_each_pair's_order": {"agree": 3, "disagree": 0}, "mean_difference": -4.83, "mean_absolute_difference_as_percent_of_the_mean_size": 55.8, "mean_absolute_difference_in_changes_between_members_as_percent_of_their_mean_size": 48.6}}}, {"quantity": "the permittivity between fields of ±1 MV/cm normal to the film", "methods_and_checks": ["DFT in VASP at 0 K, in small ordered cells, from structures that the learned potential PET-MAD proposed. Each functional has its own relaxations. Of the checks against measurements that bear on such cells, r²SCAN+rVV10 passed none and missed 1, as the members' records say. A doped cell is one arrangement in one shape of cell, either of which can decide the sign of a change."], "members": [{"member": "−2%", "note": "The field switches it in every functional. Its own record lists a doubt.", "r²SCAN+rVV10": 331.0, "PBEsol": 361.0, "LDA": 271.0}, {"member": "0%", "note": "The field switches it in every functional. Its own record lists a doubt.", "r²SCAN+rVV10": 314.0, "PBEsol": 333.0, "LDA": 282.0}, {"member": "+2%", "note": "The field switches it in the LDA. Its own record lists a doubt.", "r²SCAN+rVV10": 283.0, "PBEsol": 293.0, "LDA": 235.0}], "agreement": {"margin": 8.5, "all methods": {"on_each_member's_sign": {"agree": 3, "disagree": 0}, "on_each_pair's_order": {"agree": 2, "disagree": 1}}, "PBEsol against r²SCAN+rVV10": {"on_each_member's_sign": {"agree": 3, "disagree": 0}, "on_each_pair's_order": {"agree": 3, "disagree": 0}, "mean_difference": 19.7, "mean_absolute_difference_as_percent_of_the_mean_size": 6.4, "mean_absolute_difference_in_changes_between_members_as_percent_of_their_mean_size": 41.7}, "LDA against r²SCAN+rVV10": {"on_each_member's_sign": {"agree": 3, "disagree": 0}, "on_each_pair's_order": {"agree": 2, "disagree": 1}, "mean_difference": -46.7, "mean_absolute_difference_as_percent_of_the_mean_size": 15.1, "mean_absolute_difference_in_changes_between_members_as_percent_of_their_mean_size": 58.3}}}, {"quantity": "the gap, in eV", "methods_and_checks": ["DFT in VASP at 0 K, in small ordered cells, from structures that the learned potential PET-MAD proposed. Each functional has its own relaxations, but for the hybrids and any G₀W₀, which are on the r²SCAN+rVV10 structures. Of the checks against measurements that bear on such cells, HSE06 passed 1 and missed none, as the members' records say. A doped cell is one arrangement in one shape of cell, either of which can decide the sign of a change."], "members": [{"member": "−2%", "note": "Its own record lists a doubt.", "r²SCAN+rVV10": 2.31, "PBEsol": 2.0, "LDA": 1.94, "HSE06": 3.42, "dielectric-dependent hybrid": 3.36}, {"member": "0%", "note": "Its own record lists a doubt.", "r²SCAN+rVV10": 2.41, "PBEsol": 2.04, "LDA": 1.9, "HSE06": 3.52, "dielectric-dependent hybrid": 3.46}, {"member": "+2%", "note": "Its own record lists a doubt.", "r²SCAN+rVV10": 2.52, "PBEsol": 2.15, "LDA": 1.94, "HSE06": 3.64, "dielectric-dependent hybrid": 3.66}], "agreement": {"margin": 0.02, "all methods": {"on_each_member's_sign": {"agree": 3, "disagree": 0}, "on_each_pair's_order": {"agree": 1, "disagree": 1, "too_close_to_tell": 1}}, "PBEsol against r²SCAN+rVV10": {"on_each_member's_sign": {"agree": 3, "disagree": 0}, "on_each_pair's_order": {"agree": 3, "disagree": 0}, "mean_difference": -0.35, "mean_absolute_difference_as_percent_of_the_mean_size": 14.5, "mean_absolute_difference_in_changes_between_members_as_percent_of_their_mean_size": 28.6}, "LDA against r²SCAN+rVV10": {"on_each_member's_sign": {"agree": 3, "disagree": 0}, "on_each_pair's_order": {"agree": 1, "disagree": 1, "too_close_to_tell": 1}, "mean_difference": -0.487, "mean_absolute_difference_as_percent_of_the_mean_size": 20.2, "mean_absolute_difference_in_changes_between_members_as_percent_of_their_mean_size": 100.0}, "HSE06 against r²SCAN+rVV10": {"on_each_member's_sign": {"agree": 3, "disagree": 0}, "on_each_pair's_order": {"agree": 3, "disagree": 0}, "mean_difference": 1.11, "mean_absolute_difference_as_percent_of_the_mean_size": 46.1, "mean_absolute_difference_in_changes_between_members_as_percent_of_their_mean_size": 4.8}, "dielectric-dependent hybrid against r²SCAN+rVV10": {"on_each_member's_sign": {"agree": 3, "disagree": 0}, "on_each_pair's_order": {"agree": 3, "disagree": 0}, "mean_difference": 1.08, "mean_absolute_difference_as_percent_of_the_mean_size": 44.8, "mean_absolute_difference_in_changes_between_members_as_percent_of_their_mean_size": 42.9}}}]}